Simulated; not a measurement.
{"formula": "U4Ru7Ge6", "space_group": "Im-3m", "property": "orbital make-up of the electronic states", "method": {"name": "r²SCAN, with Löwdin's projections of the states", "program": "our DFT code", "known_error": "In our tests on 61 crystals, our DFT code and VASP agreed within 0.05 eV on a centre and 1 point on a share nine times in ten, but another choice of orbitals often changes a share by 10 to 60% of itself, and typically moves a centre by 0.1 eV, or by 0.3 for an early metal's d and 0.7 for a metal's p."}, "notes": ["Our DFT code projects the states on free atoms' orbitals, made orthogonal by Löwdin's method, and our own script averages over energy, so counts and shares are approximate.", "A shell's centre is the mean energy of the middle 80% of its filled states, over all its element's atoms, and its marks are the means around their 10% and 90% points. Its count includes its share of the bonds, so a formally empty shell has one too.", "Energies are from the Fermi level, and states are counted down to −12 eV, or −17 for U 6d, Ge 4s and Ge 4p. A shell may have gaps between its marks, so its centre is a mean and needn't be a level. Weight in a distant band can pull a mark far out, and the centre too.", "In reality the 5f states of U are much changed by spin–orbit coupling and by correlation, which are left out, so their figures are only a rough guide.", "Densities of states are of both spins, and are converged to about 5%, except beside narrow peaks and in dips. Those at the Fermi level are averaged over about 0.1 eV, so beside a steep edge they take in its tail.", "The rest of the states lies in shells that aren't named, such as most elements' outer s, or in no orbital, as between the atoms. Most metals' empty p shells aren't projected on, so their neighbours' counts and shares take in part of that weight.", "The d shell of U is wide enough to take in part of the neighbours' states, so its weight in the filled states and at the Fermi level can be too high.", "The remaining notes are on the crystal's structure and ground state.", "A partly filled 5f shell has several states in r²SCAN, and a calculation can end in one that is up to 0.1 eV per atom above the lowest, with another gap and another ranking of the magnetic orders. In our tests, r²SCAN's volumes for metals with moments on uranium ran from 4% too small to 7% too large.", "DFT can miss strong correlation in the 5f bands of uranium, so the real states at the Fermi level may be quite different.", "r²SCAN can give a metal moments that are too large, or that the real one lacks, and can choose the wrong order."], "caution": "The crystal's structure or ground state is in some doubt; see the notes after the results.", "structure": {"cell": {"a": 8.338}, "sites": [["U", "8c", 0.25, 0.25, 0.25], ["Ru", "2a", 0, 0, 0], ["Ru", "12d", 0.25, 0, 0.5], ["Ge", "12e", 0.313, 0, 0]], "relaxed_in": "r²SCAN", "starting_structure": "a calculated one from the Open Quantum Materials Database"}, "values": {"filled_shells": {"U 6d": {"electrons_per_atom": 2.8, "centre_eV": -3.53, "lower_mark_eV": -8.2, "upper_mark_eV": -0.9}, "U 5f": {"electrons_per_atom": 2.9, "centre_eV": -0.94, "lower_mark_eV": -2.9, "upper_mark_eV": -0.1}, "Ru 4d": {"electrons_per_atom": 7.2, "centre_eV": -2.65, "lower_mark_eV": -4.8, "upper_mark_eV": -1.1}, "Ge 4s": {"electrons_per_atom": 1.2, "centre_eV": -9.12, "lower_mark_eV": -10.3, "upper_mark_eV": -5.1}, "Ge 4p": {"electrons_per_atom": 2.6, "centre_eV": -3.31, "lower_mark_eV": -5.3, "upper_mark_eV": -1.0}}, "states_at_the_fermi_level_per_eV_per_atom": 1.12, "mean_states_per_eV_per_atom_in_ranges_from_the_fermi_level": {"−1.5 to 0 eV": 0.92, "−0.3 to 0 eV": 1.18, "0 to 0.3 eV": 0.92, "0 to 1.5 eV": 1.04}, "shares_at_the_fermi_level_percent": {"U 5f": 55, "Ru 4d": 22, "U 6d": 10, "Ge 4p": 8, "the rest": 4}, "states_at_the_fermi_level_per_eV_per_atom_of_its_element": {"U 6d": 0.5, "U 5f": 2.62, "Ru 4d": 0.6, "Ge 4s": 0.015, "Ge 4p": 0.25}}, "ground_state": {"method": "r²SCAN", "program": "our DFT code", "energy_above_hull_meV_per_atom": 0, "magnetic_order": "ferromagnetic"}, "notes_on_the_results": {"notes": ["Within 1.5 eV of the Fermi level the density of states, per eV and atom and averaged over about 0.1 eV, is highest (2.34) at +1.30 eV. Within 1.5 eV of the Fermi level it is lowest (0.43) at +0.80 eV.", "The remaining notes are on the crystal's structure and ground state.", "The ground state's moments on uranium are the spins alone, without the orbital moments that spin–orbit coupling brings. The real moments on uranium, and their order, may be quite different, and in many such metals they vanish."]}, "run_times": {"this_property": ["Our DFT code, r²SCAN single point with density of states (17 atoms, 6×6×6 k-mesh, 11×11×11 k-mesh for the density of states, spin-polarised): 59 s on 16 vCPUs (AMD EPYC)."]}}